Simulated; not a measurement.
{"formula": "Hf3Ni2Pd2P4", "space_group": "Pm", "property": "relaxed structure and formation energy", "method": {"name": "r²SCAN", "program": "dft", "known_error": "On compounds other than oxides and halides in our tests, it missed measured formation enthalpies by 0.06 eV per atom and volumes by 1.6% on average. Its competing phases and elements may have used any of our builds. Put on one zero, their energies agreed within 0.13 meV per atom in nine of ten, but about one magnetic run in fifty ended in another state."}, "notes": ["A learned potential took the relaxation's first steps, and DFT finished it. No distortion of lower symmetry was looked for, except any that an order of spins or orbitals brings, so the crystal may be unstable against one.", "The values with spin–orbit coupling rest on a further run, with no atom moved. All the others leave it out.", "The hull is built from a list of measured and predicted phases of these elements, in the same method. Most of those were relaxed by a learned potential and then loosely by DFT, which in a few left the potential's cell as it was.", "In our tests the cohesive energies of 22 transition metals missed by 0.4 eV per atom on average, and a compound carries its elements' errors in proportion.", "The states at the Fermi level are averaged over about 0.1 eV.", "A label such as Hf1 counts that element's sites, in the structure's order.", "Our list of phases has no other structure of this formula, so none was compared."], "structure": {"cell": {"a": 6.396, "b": 3.731, "c": 7.146, "beta": 91.21}, "sites": [["Hf", "1a", 0, 0, 0], ["Hf", "1a", 0.4935, 0, 0.8499], ["Hf", "1b", 0.5526, 0.5, 0.4721], ["Ni", "1a", 0.3915, 0, 0.2189], ["Ni", "1b", 0.6514, 0.5, 0.1053], ["Pd", "1a", 0.8809, 0, 0.5921], ["Pd", "1b", 0.1783, 0.5, 0.7225], ["P", "1a", 0.274, 0, 0.5192], ["P", "1a", 0.7602, 0, 0.2723], ["P", "1b", 0.2865, 0.5, 0.0628], ["P", "1b", 0.7787, 0.5, 0.8045]], "relaxed_in": "r²SCAN", "before_relaxation": {"source": "a calculated one from the Open Quantum Materials Database", "space_group": "Pm", "cell": {"a": 6.406, "b": 3.743, "c": 7.194, "beta": 90.98}, "sites": [["Hf", "1a", 0, 0, 0], ["Hf", "1a", 0.4943, 0, 0.8527], ["Hf", "1b", 0.5562, 0.5, 0.4754], ["Ni", "1a", 0.3926, 0, 0.2227], ["Ni", "1b", 0.6548, 0.5, 0.1076], ["Pd", "1a", 0.8835, 0, 0.5933], ["Pd", "1b", 0.1798, 0.5, 0.7241], ["P", "1a", 0.2772, 0, 0.5231], ["P", "1a", 0.7634, 0, 0.2747], ["P", "1b", 0.2864, 0.5, 0.0646], ["P", "1b", 0.7801, 0.5, 0.8056]]}}, "values": {"formation_energy_eV_per_atom": -1.022, "energy_above_hull_meV_per_atom": 34, "cohesive_energy_eV_per_atom": 5.58, "band_gap_eV": 0.0, "states_at_fermi_level_per_eV_per_atom": 0.14, "unenhanced_sommerfeld_coefficient_mJ_per_K2_per_mol_of_atoms": 0.32, "density_g_per_cm3": 9.64, "volume_Å3_per_atom": 15.5, "magnetic_order": "none", "formation_energy_with_spin_orbit_eV_per_atom": -1.019, "band_gap_with_spin_orbit_eV": 0.0, "states_at_fermi_level_with_spin_orbit_per_eV_per_atom": 0.14, "dimensions_of_bonding": 3, "is_polar": true, "nearest_neighbours_Å": {"Ni–P": 2.27, "Pd–P": 2.4, "Hf–P": 2.5}, "neighbours": {"Hf1": "5 P (1 at 2.50, 2 at 2.65 and 2 at 2.71 Å), 3 Ni (1 at 2.92 and 2 at 3.01 Å), 3 Pd (2 at 2.97 and 1 at 3.00 Å) and 2 Hf at 3.36 and 3.39 Å", "Hf2": "5 P (2 at 2.63, 1 at 2.72 and 2 at 2.76 Å), 3 Ni (1 at 2.73 and 2 at 2.78 Å), 3 Pd (2 at 2.88 and 1 at 3.12 Å) and 4 Hf (2 at 3.31, 1 at 3.36 and 1 at 3.39 Å) [1 more P at 3.44 Å]", "Hf3": "5 P (2 at 2.61, 2 at 2.71 and 1 at 2.75 Å), 3 Ni (1 at 2.71 and 2 at 2.78 Å), 3 Pd (2 at 2.92 and 1 at 3.02 Å) and 2 Hf at 3.31 Å [1 more P at 3.35 Å]", "Ni1": "4 P (2 at 2.27, 1 at 2.29 and 1 at 2.38 Å), 2 Ni at 2.64 Å and 4 Hf (1 at 2.73, 2 at 2.78 and 1 at 2.92 Å) [NiP₄ tetrahedron, angles 101 to 111°]", "Ni2": "4 P (3 at 2.31 and 1 at 2.35 Å), 2 Ni at 2.64 Å and 5 Hf (1 at 2.71, 2 at 2.78 and 2 at 3.01 Å) [NiP₄ tetrahedron, angles 104 to 112°]", "Pd1": "4 P (1 at 2.40, 2 at 2.50 and 1 at 2.58 Å), 2 Pd at 2.81 Å and 4 Hf (2 at 2.92, 1 at 3.00 and 1 at 3.12 Å) [PdP₄ tetrahedron, angles 96 to 120°]", "Pd2": "4 P (2 at 2.45, 1 at 2.51 and 1 at 2.63 Å), 2 Pd at 2.81 Å and 5 Hf (2 at 2.88, 2 at 2.97 and 1 at 3.02 Å) [PdP₄ tetrahedron, angles 92 to 120°]", "P1": "1 Ni at 2.29 Å, 3 Pd (2 at 2.45 and 1 at 2.58 Å) and 3 Hf (2 at 2.61 and 1 at 2.72 Å)", "P2": "3 Ni (2 at 2.31 and 1 at 2.38 Å), 1 Pd at 2.40 Å and 3 Hf (1 at 2.50 and 2 at 2.71 Å)", "P3": "3 Ni (2 at 2.27 and 1 at 2.35 Å), 1 Pd at 2.51 Å and 4 Hf (2 at 2.65 and 2 at 2.76 Å)", "P4": "1 Ni at 2.31 Å, 3 Pd (2 at 2.50 and 1 at 2.63 Å) and 5 Hf (2 at 2.63, 2 at 2.71 and 1 at 2.75 Å)"}, "lowest_mixture_of_other_formulas": [{"formula": "Hf2Ni3P3", "space_group": "Pnma", "share_of_atoms": 0.485, "formation_energy_eV_per_atom": -1.064, "structure_is_from": "the Materials Project"}, {"formula": "HfP", "space_group": "P6_3/mmc", "share_of_atoms": 0.267, "formation_energy_eV_per_atom": -1.437, "structure_is_from": "the Materials Project"}, {"formula": "HfPd5P", "space_group": "P4/mmm", "share_of_atoms": 0.127, "formation_energy_eV_per_atom": -0.747, "structure_is_from": "Alexandria"}, {"formula": "Pd3P", "space_group": "Pnma", "share_of_atoms": 0.121, "formation_energy_eV_per_atom": -0.509, "structure_is_from": "the Materials Project"}], "energy_above_that_mixture_meV_per_atom": 34}, "notes_on_the_results": {"notes": ["Through its 5 P, Hf1 shares edges with 4 Hf, 3 Ni and 3 Pd, and corners with 8 Hf (Hf–P–Hf 135 to 141°), 5 Ni and 3 Pd. Through its 5 P, Hf2 shares edges with 6 Hf, 3 Ni and 3 Pd, and corners with 4 Hf (Hf–P–Hf 136 to 141°), 3 Ni and 5 Pd. Through its 5 P, Hf3 shares edges with 4 Hf, 3 Ni and 3 Pd, and corners with 4 Hf (Hf–P–Hf 135 to 136°), 3 Ni and 5 Pd. Through its 4 P, Ni1 shares edges with 4 Hf and 2 Ni, and corners with 6 Hf, 2 Ni (Ni–P–Ni 111°) and 6 Pd. Through its 4 P, Ni2 shares edges with 5 Hf and 2 Ni, and corners with 5 Hf, 2 Ni (Ni–P–Ni 107°) and 6 Pd. Through its 4 P, Pd1 shares edges with 4 Hf and 2 Pd, and corners with 8 Hf, 6 Ni and 2 Pd (Pd–P–Pd 96°). Through its 4 P, Pd2 shares edges with 5 Hf and 2 Pd, and corners with 5 Hf, 6 Ni and 2 Pd (Pd–P–Pd 99°).", "The formation energy is relative to hcp Hf, ferromagnetic fcc Ni, fcc Pd (ferromagnetic in r²SCAN, unlike the real metal; the moments lower that metal by about 10 meV per Pd atom) and black P (measured enthalpies usually start from red P or else from white P, which lies higher).", "No lower state came from starting with parallel spins.", "It has no gap, as the valence and conduction bands overlap, by at least 0.28 eV.", "With spin–orbit coupling it has no gap, as the valence and conduction bands overlap by at least 0.25 eV. Without it there is none, as they overlap by at least 0.28 eV. The two overlaps come from different k-points, so a change in them needn't all be the coupling's."]}, "run_times": {"relaxation_and_ground_state": ["The learned potential PET-OMat, first guess at the structure, which DFT may not use (11 atoms): 8 s on 4 vCPUs (AMD EPYC).", "r²SCAN single point, 2 runs (11 atoms): 22 s (192 k-points, light settings) and 25 s (48 k-points, spin-polarised) on 4 vCPUs (AMD EPYC).", "r²SCAN single point, 3 runs (11 atoms): from 8 s to 17 s (both of those: 192 k-points, spin-polarised, light settings) on 16 vCPUs (AMD EPYC), summing to 38 s.", "r²SCAN relaxation (11 atoms, 216 k-points, 5 steps): 17 s on 16 vCPUs (AMD EPYC).", "r²SCAN single point with band energies, 3 runs (11 atoms, 252 k-points): from 13 s (bands at 39 k-points) to 65 s (bands at 1,167 k-points) on 16 vCPUs (AMD EPYC), summing to 1.8 min.", "r²SCAN single point with band energies (11 atoms, 252 k-points, bands at 10 k-points): 40 s on 4 vCPUs (AMD EPYC).", "r²SCAN single point with density of states (11 atoms, 108 k-points, 864-point k-mesh for the density of states): 22 s on 16 vCPUs (AMD EPYC).", "r²SCAN+SOC single point with density of states (11 atoms, 108 k-points, 864-point k-mesh for the density of states): 65 s on 16 vCPUs (AMD EPYC).", "r²SCAN+SOC single point with band energies (11 atoms, 108 k-points, bands at 15 k-points): 23 s on 16 vCPUs (AMD EPYC).", "Together these used 79 vCPU-minutes."]}}